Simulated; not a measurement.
{"film": "amorphous In–Ga oxide (In:Ga = 2:1)", "defect": "one H in an oxygen vacancy", "method": "Plane-wave PAW DFT in VASP 6.6.1, with the potentials In_d, Ga_d_GW, Zn, O and H, at 450 eV, in a periodic amorphous cell of about 72 metal atoms, made self-consistent at the one k-point (¼, ¼, ¼). Each run begins with a rough one in PBEsol, which in a charged cell gives a BRMIX warning, as it starts from neutral atoms. Every run is a single point at a structure that r²SCAN relaxed in our DFT code, in a cell that a learned potential had quenched. A defect's structure is a minimum from a search about one site. It needn't be the lowest there, nor its charge the stable one. The cell has one defect for about 100 O, and a uniform background cancels any charge. Its O are matched to the perfect film's by the least movement, which also names any vacant site, and a distance from the defect is from the nearest of that site and its H. r²SCAN and LAK are meta-GGAs, and HSE06 is a screened hybrid. A quadrupole coupling, as NMR sees it, is C_Q = eQV_zz/h, where V_zz is the largest principal value in size of the electric field gradient at the nucleus, with the atoms at rest and no spin. η is that tensor's asymmetry, from 0 to 1, and near 1 the sign of C_Q means little. Q is 2.85783 for ²H, −25.58 for ¹⁷O, 772 for ¹¹⁵In, 107 for ⁷¹Ga and 122 for ⁶⁷Zn, in mb (Pyykkö, Mol. Phys. 116, 1328, 2018), the last good to 8%. The cores are frozen, so their polarisation is left out. The atoms described are any H, any hydroxyl's O, the nearest metal to any H on metal and, where electrons are trapped, the nearby metal or pair of metals whose spheres gain most s electrons in r²SCAN. Beside an H, those must also match the metals that hold the electrons in our DFT code. If that leaves no O or no metal, the most changed one is added, which is that within 4 Å whose 1s level the defect moves most, up or down. In, Ga and Zn count as bonded to O within 2.65, 2.35 and 2.5 Å, and to H within 2.45, 2.2 and 2.25, and H to O within 1.3.", "film's_making": "The film is modelled by 8 cubic, periodic and stoichiometric cells of 180 atoms, with no surface and no hydrogen of their own. A learned potential cooled each from a melt, at 10 K/ps from 1,900 to 700 K, at no pressure. r²SCAN relaxed the cells to zero pressure, though a cube keeps a shear stress of about 1 GPa, and aged them: it put a vacancy (neutral, and +2) or a proton at each O, or a hydride beside each metal atom, relaxed, undid that and relaxed again, and kept any form that was over 0.04 eV lower with no O–O or metal–metal bond. A wider search can still find lower ones. A sputtered or ALD film isn't made so, and its structure may differ.", "known_errors": "Against PySCF's r²SCAN with all electrons in 11 small molecules, the gradients at In, Ga and Zn were on average 10 to 12% too small with the usual potentials, and 2 to 4% with semicore ones, which free the next s and p shells. With either they were about 4% too small at O, and 3% too large at H. In four cells of amorphous InGaZnO₄, semicore potentials raised In's by 10%, Ga's by 9% and Zn's by 4%. No value here is corrected for that. In five defects' cells with the usual potentials, a cutoff of 600 eV or four k-points moved an element's in r²SCAN by under 1% on average. No larger cell was tried, and no second code has repeated a film.", "lab_check": "Against seven measured couplings of Zn, Ga and O in crystalline oxides and hydroxides, r²SCAN's median miss was 20%, which misses our bar of 15%, LAK's 20% and HSE06's 18%. r²SCAN's were 20 to 26% too small at three Ga, 43% at the one Zn, and up to 17% too large at three O. With semicore potentials, which we tried afterwards, its median miss was 18%. We found none at In or H, or in a film.", "series": "Quadrupole couplings: single H atoms in oxygen vacancies in amorphous In–Ga oxide (In:Ga = 2:1)", "cell": {"name": "cell 7, site 164", "atoms_with_no_defect": "In48 Ga24 O108", "side_Å": 13.21, "film's_density_g/cm³": 6.44}, "charge": "−1", "hydrogen_is": "H on metal", "metals_about_the_vacant_site_in_the_perfect_film": "InGa2", "atoms_within_4_Å_of_the_defect_or_described_below,_by_their_numbers_in_this_cell,_xyz_in_Å": "the vacant site: -1.43 -1.29 -3.60; H 179: 0.00 0.00 0.00; Ga 62: 0.13 0.86 -1.25; In 1: -2.15 -2.23 -2.55; In 34: -1.65 0.19 -4.20; In 28: -1.59 0.27 1.65; Ga 58: -0.17 -2.36 0.05; O 148: -1.79 -1.58 -0.59; O 83: -0.53 -1.64 1.76; O 101: 1.71 -1.82 0.13; O 153: 0.08 1.33 2.22; O 114: -1.63 2.01 0.21; O 166: -0.57 -3.38 -4.90; O 117: 1.35 -0.21 -2.26; O 98: 1.31 2.29 -0.74; O 92: -0.01 -3.02 -1.94; In 26: 1.07 -2.70 -3.69; O 75: -0.95 1.51 -2.58; O 72: -2.42 -0.71 -6.42; Ga 64: 2.63 -1.08 -1.24; In 3: -1.73 -2.68 -6.45; O 85: -4.28 -1.57 -2.12; In 13: 0.39 3.03 1.13; O 160: 1.68 -1.04 -4.86; O 177: -0.75 1.45 -5.55; O 129: 2.81 0.83 1.84; O 104: -3.31 -4.06 -2.73; O 115: -3.63 1.14 -4.81; In 42: 2.69 -1.37 1.87; In 33: -4.80 0.00 -3.39; O 128: -3.68 -0.01 0.82; O 154: -4.97 -1.39 -5.12; O 134: -3.92 1.34 -1.94; Ga 71: 2.15 0.46 -3.82", "about_this_form": ["Its H is bonded as at charge +1, and metals nearby trap the two further electrons. Except in Ga-rich films with no In, such forms nearly always lie over their site's form at +1 in HSE06, even with the Fermi level at the conduction edge."], "nuclei": [{"nucleus": "²H of atom 179", "is": "an H on metal", "neighbours_(and_how_many_O_each_metal_has)": "Ga at 1.53 Å (3 O), In at 2.31 Å (6 O); nearest O at 2.46 and 2.47 Å", "C_Q_MHz": {"r²SCAN": 0.087, "LAK": 0.091, "HSE06": 0.088}, "η": {"r²SCAN": 0.2, "LAK": 0.21, "HSE06": 0.2}}, {"nucleus": "¹⁷O of atom 148", "is": "the most changed O within 4 Å", "neighbours_(and_how_many_O_each_metal_has)": "Ga at 1.90 Å (5 O), In at 2.10 Å (4 O), In at 2.25 Å (6 O)", "from_the_defect_Å": 2.46, "in_the_perfect_film": "Ga at 1.86 Å (5 O), Ga at 1.94 Å (5 O), In at 2.26 Å (7 O)", "moved_from_there_Å": 1.32, "in_the_perfect_film_in_r²SCAN": {"C_Q_MHz": -3.81, "η": 0.42}, "C_Q_MHz": {"r²SCAN": 4.04, "LAK": 3.81, "HSE06": 4.27}, "η": {"r²SCAN": 0.63, "LAK": 0.67, "HSE06": 0.61}}, {"nucleus": "⁷¹Ga of atom 62", "is": "the nearest metal to an H on metal", "neighbours": "O at 1.83, 1.91 and 1.92 Å; H at 1.53 Å; nearest metal Ga at 3.16 Å", "from_the_defect_Å": 1.53, "in_the_perfect_film": "O at 1.86, 1.86, 1.92, 1.97 and 2.35 Å; nearest metal In at 3.15 Å", "moved_from_there_Å": 0.24, "in_the_perfect_film_in_r²SCAN": {"C_Q_MHz": 19.5, "η": 0.87}, "C_Q_MHz": {"r²SCAN": -34.5, "LAK": -34.7, "HSE06": -35.5}, "η": {"r²SCAN": 0.23, "LAK": 0.24, "HSE06": 0.23}}, {"nucleus": "¹¹⁵In of atom 34", "is": "a metal with a share of the trapped electrons", "neighbours": "O at 2.05, 2.20, 2.28 and 2.52 Å; nearest metal In at 2.97 Å", "from_the_defect_Å": 1.61, "in_the_perfect_film": "O at 2.00, 2.04, 2.12, 2.16 and 2.43 Å; nearest metal In at 3.25 Å", "moved_from_there_Å": 0.41, "s_electrons_gained_in_r²SCAN": 0.12, "in_the_perfect_film_in_r²SCAN": {"C_Q_MHz": -286, "η": 0.42}, "C_Q_MHz": {"r²SCAN": -415, "LAK": -426, "HSE06": -438}, "η": {"r²SCAN": 0.51, "LAK": 0.47, "HSE06": 0.5}}, {"nucleus": "¹¹⁵In of atom 1", "is": "a metal with a share of the trapped electrons", "neighbours": "O at 2.10, 2.17, 2.27 and 2.37 Å; nearest metal In at 2.97 Å", "from_the_defect_Å": 1.59, "in_the_perfect_film": "O at 2.08, 2.14, 2.14, 2.17 and 2.29 Å; nearest metal Ga at 3.23 Å", "moved_from_there_Å": 0.52, "s_electrons_gained_in_r²SCAN": 0.09, "in_the_perfect_film_in_r²SCAN": {"C_Q_MHz": 252, "η": 0.76}, "C_Q_MHz": {"r²SCAN": 172, "LAK": 180, "HSE06": 184}, "η": {"r²SCAN": 0.28, "LAK": 0.36, "HSE06": 0.29}}], "other_atoms_within_4_Å": {"columns": "the atom (and its neighbours), its distance from the defect in Å, C_Q in MHz in the perfect film in r²SCAN, the same here in r²SCAN, LAK and HSE06, and η here in r²SCAN", "rows": ["In 28 (6 O and 1 H, was 7 O) 2.31 -163 195 195 204 0.24", "Ga 58 (5 O) 2.36 8.9 18.4 18.6 18.9 0.69", "O 83 (In2Ga, was In3Ga) 2.47 3.18 4.87 4.52 5.12 0.53", "O 101 (InGa2) 2.50 5.72 5.99 5.61 6.22 0.18", "O 153 (In3) 2.59 5.70 6.17 5.69 6.46 0.08", "O 114 (In4, was In4Ga) 2.60 2.13 2.07 1.89 2.21 0.50", "O 166 (In3) 2.61 5.75 4.21 3.82 4.54 0.68", "O 117 (Ga3, was InGa3) 2.64 2.39 3.40 3.17 3.56 0.23", "O 98 (In3Ga) 2.74 2.05 1.69 1.56 1.75 0.29", "O 92 (In3Ga) 2.79 -2.04 2.66 2.40 2.86 0.75", "In 26 (5 O, was 6 O) 2.87 221 294 290 309 0.61", "O 75 (In2Ga) 3.02 4.24 4.47 4.19 4.68 0.50", "O 72 (In4) 3.04 2.83 3.03 2.93 3.16 0.64", "Ga 64 (4 O) 3.10 14.3 15.7 15.8 16.4 0.36", "In 3 (5 O) 3.19 228 194 192 204 0.76", "O 85 (In4, was In3) 3.23 3.88 3.27 3.08 3.46 0.41", "In 13 (6 O) 3.26 172 243 242 254 0.40", "O 160 (In2Ga) 3.36 5.08 5.36 5.02 5.61 0.69", "O 177 (In3) 3.43 4.73 -4.24 -3.97 -4.51 0.95", "O 129 (In3Ga) 3.46 -2.72 -2.77 -2.59 -2.93 0.47", "O 104 (In4) 3.46 1.53 -2.55 -2.40 -2.70 0.90", "O 115 (In3Ga) 3.50 4.20 -4.43 -4.26 -4.56 0.62", "In 42 (5 O) 3.55 172 -218 -218 -231 0.68", "In 33 (5 O) 3.62 171 -190 -189 -199 0.66", "O 128 (In3Ga) 3.77 3.23 3.63 3.47 3.72 0.85", "O 154 (In3) 3.86 6.00 6.04 5.60 6.33 0.65", "O 134 (In2Ga) 3.99 5.48 5.59 5.12 5.88 0.10", "Ga 71 (4 O) 3.99 -26.8 -21.2 -21.2 -22.2 0.58"]}, "run_times": ["r²SCAN ground state, with core levels and field gradients, in VASP, 2 runs (180 atoms): 745 to 786 s each on 16 vCPUs (AMD EPYC).", "LAK ground state, with core levels and field gradients, in VASP (180 atoms): 1,036 s on 16 vCPUs (AMD EPYC).", "HSE06 ground state, with core levels and field gradients, in VASP (180 atoms): 3,010 s on 16 vCPUs (Intel Xeon)."]}